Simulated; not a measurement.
{"material": "amorphous Ga₃₀Se₇₀", "nominal_atomic_percent": {"Ga": 30.0, "Se": 70.0}, "how_its_cells_were_made": "A learned potential (a NEP) cooled 6 melts of about 100 atoms (starting temperature 1200 K) at 0.7 K/ps, under 0.3 GPa, and another, PET-MAD, annealed them. VASP, in r²SCAN+rVV10 without spin, then relaxed each glass's atoms and volume at 0 K. The melts were cooled under a load, which was chosen to bring six trial glasses near their measured densities. So fast a quench leaves more disorder than a real glass has, and the composition may really crystallise or unmix.", "cell": "Number 2 of 6. One cell's values scatter about the glass's.", "atoms_in_the_cell": {"Ga": 30, "Se": 70}, "structure": {"method": "A learned potential's quench, last relaxed in r²SCAN+rVV10 by our DFT code.", "cubic_cell_side_angstrom": 13.953, "positions_angstrom": {"Ga": [[5.68, 2.7, 6.81], [12.09, 10.74, 5.32], [6.2, 7.41, 4.49], [11.41, 1.19, 2.33], [1.69, 9.18, 11.95], [3.49, 11.52, 9.01], [11.26, 0.35, 5.9], [3.5, 3.26, 13.57], [5.86, 9.59, 7.46], [5.67, 0.39, 9.4], [0.57, 6.2, 10.22], [7.58, 6.37, 7.83], [11.12, 6.48, 8.23], [0.33, 12.55, 11.08], [11.19, 8.5, 1.39], [7.65, 9.86, 1.99], [4.7, 4.24, 10.07], [11.43, 13.06, 9.25], [8.77, 3.01, 1.09], [8.43, 13.29, 1.53], [2.57, 12.4, 0.66], [8.39, 6.38, 1.83], [0.74, 13.06, 7.18], [3.46, 6.11, 12.32], [0.56, 13.24, 3.7], [2.67, 6.02, 4.48], [5.33, 0.98, 1.49], [13.9, 9.66, 8.83], [0.04, 8.72, 4.16], [8.19, 1.8, 4.67]], "Se": [[5.54, 7.21, 6.81], [12.8, 0.49, 7.8], [6.11, 9.84, 4.07], [1.07, 11.28, 12.99], [2.25, 9.45, 9.63], [6.94, 7.98, 0.74], [12.5, 11.1, 10.3], [11.82, 10.12, 13.72], [6.34, 3.31, 4.64], [13.62, 7.72, 1.91], [9.87, 2.83, 3.19], [5.33, 13.59, 3.47], [1.85, 13.3, 9.33], [9.69, 8.94, 10.95], [1.22, 4.57, 3.09], [9.42, 1.66, 6.69], [11.95, 8.39, 5.33], [7.07, 4.53, 1.38], [10.31, 12.15, 5.82], [6.27, 9.53, 9.88], [2.38, 5.0, 6.77], [0.26, 3.77, 10.24], [8.85, 4.95, 5.79], [10.76, 13.13, 1.35], [8.54, 13.31, 11.11], [4.46, 13.52, 13.52], [12.51, 2.77, 0.76], [8.55, 7.05, 11.64], [7.03, 11.64, 0.6], [3.94, 8.52, 12.8], [13.42, 11.08, 3.29], [13.37, 0.66, 12.04], [12.87, 1.09, 4.23], [5.23, 12.23, 10.44], [0.2, 10.78, 6.75], [7.56, 1.42, 10.5], [8.68, 7.02, 4.27], [1.78, 4.89, 13.42], [13.5, 7.29, 8.25], [1.25, 0.15, 1.59], [2.14, 13.68, 5.41], [10.65, 3.26, 13.46], [10.74, 5.14, 10.23], [13.1, 5.53, 2.74], [3.1, 1.17, 12.31], [4.71, 6.08, 3.19], [7.46, 1.16, 0.27], [3.21, 2.8, 7.11], [5.35, 4.53, 12.37], [13.91, 7.59, 12.08], [3.58, 2.14, 9.67], [11.29, 0.84, 11.07], [3.13, 6.18, 9.89], [7.64, 13.45, 3.89], [9.76, 9.55, 3.04], [12.1, 3.46, 9.3], [2.13, 8.23, 5.12], [9.36, 8.01, 7.92], [9.66, 10.35, 12.87], [2.88, 10.55, 2.18], [6.59, 7.18, 10.19], [4.0, 2.84, 1.85], [9.16, 12.46, 8.97], [3.94, 8.64, 1.3], [5.73, 0.34, 7.07], [6.68, 4.08, 8.64], [10.44, 6.4, 0.63], [7.56, 10.31, 5.88], [11.16, 5.0, 6.31], [4.03, 10.96, 6.8]]}}, "density": {"method": "The volume that VASP's r²SCAN+rVV10 gave after the learned potential's quench.", "known_error": "It was about 4% under the measured density in 32 chalcogenide glasses and films.", "g_per_cm3": 4.66}, "thermal_conductivity": {"method": "Calculated by the harmonic theory of Allen and Feldman, in r²SCAN+rVV10 without spin, by our plane-wave PAW DFT code. That relaxed the cell's atoms again at its volume, to 0.003 eV/Å, and found its force constants by perturbation theory, at 420 eV and Γ. They were interpolated to 4×4×4 wavevectors. The long-ranged forces of the Born charges are left out in this cell, where the filled and empty levels at that k-point, which may be a defect's, lie within 0.5 eV, and the levels there are smeared by 0.05 eV. A mode's diffusivity sums its couplings to the others by the heat flux, and we gave that sum's delta function a Gaussian's standard deviation of 0.41 meV, which is four spacings of the lower half of the modes. The modes have Bose–Einstein statistics, and the structure is frozen at every temperature. Anharmonicity, the long free paths of sound waves, any electrons' heat and a film's interfaces are left out.", "known_error": "It usually reads low, and it failed its check on changes. For about 35 chalcogenide glasses and films at room temperature, it gave a median of about 0.75 of the measured value, and 0.6 to 1.15 for eight in ten. Most bulk selenides read about 0.7, as did Ge₂Sb₂Te₅, the best-measured film, while one laboratory's films and two Te-rich glasses mostly read high. It followed the changes among bulk Ge–Ga–Se glasses, but among like tellurides it did worse than assuming none. Other temperatures are unchecked, and many such glasses soften or crystallise below 600 K.", "at_300_k_w_per_m_k": 0.184, "along_x_y_and_z_at_300_k_w_per_m_k": [0.174, 0.209, 0.167], "by_temperature_w_per_m_k": {"100 K": 0.165, "150 K": 0.175, "200 K": 0.18, "250 K": 0.182, "300 K": 0.184, "400 K": 0.185, "500 K": 0.186, "600 K": 0.186}}, "run_times": ["r²SCAN+rVV10 relaxation, perturbation theory and Allen–Feldman sums in our DFT code (100 atoms): 3,196 s on 16 vCPUs (AMD EPYC)."]}